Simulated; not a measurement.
{"formula": "LaNi2", "space_group": "Fd-3m", "property": "dilute substitutional solute", "of": {"solute": "Sn"}, "method": {"name": "r²SCAN supercell, relaxed in a fixed cell and corrected for its strain", "program": "dft", "known_error": "In pure non-magnetic metals, plain r²SCAN missed 22 measured heats of solution by 0.13 eV on average and up to 0.5, 32 changes of volume by 0.6 Å³ and up to 3.8, with transition metals' the worst, and 18 bindings with a vacancy by 0.07 eV and up to 0.2, and all three heats at saturation were 0.3 to 0.7 eV too high; no compound was checked."}, "notes": ["One atom of Sn took the place of one of La or Ni in a supercell of 48 atoms that repeats every 10.3 Å, and the atoms were relaxed in the fixed cell. Each of two unlike sites was calculated."], "structure": {"origin_choice": 2, "cell": {"a": 7.311}, "sites": [["La", "8a", 0.125, 0.125, 0.125], ["Ni", "16d", 0.5, 0.5, 0.5]], "relaxed_in": "r²SCAN", "starting_structure": "a calculated one from the Materials Project"}, "values": {"replaces": "La", "heat_of_solution_from_its_element_eV": -0.43, "chemical_potential_of_the_replaced_atom_for_that_heat_from_its_element_eV": -0.23, "heat_of_solution_at_saturation_eV": 1.49, "change_of_volume_Å3_per_solute_atom": -8.1, "strongest_binding_with_a_neighbouring_vacancy_eV": 0.6, "that_vacancy_is_of": "La"}, "ground_state": {"method": "r²SCAN", "program": "dft", "energy_above_hull_meV_per_atom": 25, "magnetic_order": "none"}, "notes_on_the_results": {"notes": ["Its heat of solution on La is −0.43 eV, counted from grey Sn (space group Fd-3m), so dissolving it gives off heat. By these energies the host lies above a mixture of other phases, and so can't grow in equilibrium. The conditions that those would set stand in for its growth, with a chemical potential, counted from the element at 0 K, of −0.23 eV for La. The heat would be −0.34 eV on Ni. At saturation the heat on La is 1.49 eV, with chemical potentials, counted from the elements at 0 K, of −1.92 eV for Sn and −0.23 eV for La, in equilibrium with solid LaNi from the Materials Project, solid La₇Ni₁₆ from the Materials Project and solid La₂NiSn (structure by analogy). That heat depends on how stable solid La₂NiSn really is, for which only a predicted structure was used. The higher the heat at saturation, the less dissolves. The host lies 25 meV per atom above its competing phases of other formulas, and is taken as level with them for the chemical potentials, which is a convention: setting them by the host and some of those phases could move a heat by many times that much. r²SCAN puts grey tin about 0.1 eV too low beside the metal, which raises a heat that is counted from it.", "With the Sn on La, relaxing moves the nearest atoms: 12 Ni by 0.05 Å inwards; 4 La by 0.05 Å inwards. The Sn stays on the site, and as nearest neighbours has 12 Ni at 2.98 Å and 4 La at 3.11 Å. By the cell's stress and the host's bulk modulus, each atom of Sn would shrink the crystal by 8.1 Å³, or 50% of a mean atom's volume. For the fixed cell's strain, 0.02 eV has been taken off its energy there. This state has no moments, and no run started with one on the solute.", "On Ni the Sn would change the volume by +16.9 Å³, and has 6 Ni at 2.65 Å and 6 La at 3.20 Å.", "Its binding energy with a vacancy of La at 3.17 Å is 0.60 eV, so they attract. There the Sn, which is on La, moves 1.58 Å towards the empty site, which is 50% of the way. That is counted from the solute and the vacancy in cells of their own, with every cell corrected for its strain. A lone vacancy takes −0.90 eV on La and 1.25 eV on Ni, in the growth for which the heat of solution is given. In the cell that gives the binding of 0.60 eV, one La lies 6.1 Å away, about as far as the supercell reaches, yet its bond to one La, which is 6.1 Å from the defect, goes from 3.17 to 3.29 Å. So the distortion may be that of the defect and its copies together, and a lone one's may differ. No binding was calculated with the Sn on Ni, where its heat is within 0.1 eV of the lowest.", "With a vacancy of Ni at 3.03 Å, one La moves over half way into the empty site, and the cell lies 0.76 eV under the two apart. That can part into other defects than those two, so it isn't counted as a binding, though it may be bound.", "With a vacancy of Ni at 3.03 Å, a check fails. Of the 4 atoms over 4.7 Å away, it moves 1 by more than the 0.5 Å that is allowed. The largest such move is La's 2.45 Å, so the supercell may be too small for it, or the crystal unstable. That bears only on the figures for a pair that doesn't count.", "No site between the atoms was calculated. Each cell was relaxed again after the Sn, or a lone vacancy's neighbour, had been pushed 0.3 Å off its place, so that no symmetry could hold it. That lowered the cell's energy by 0.53 eV for the pair with a vacancy of Ni at 3.03 Å, and the results above are for that form. A lower form may still have been missed. Zero-point motion and the entropy of vibrations are left out."]}, "run_times": {"this_property": ["Choice of a supercell: 3 s on 16 vCPUs (AMD EPYC).", "r²SCAN single point, 3 runs (6 atoms, 12×12×12 k-mesh): 11 to 16 s each on 4 vCPUs (Intel Xeon), summing to 38 s.", "r²SCAN single point, 14 runs: from 28 s (47 atoms, 3×3×3 k-mesh, spin-polarised) to 3.7 min (47 atoms, 6×6×6 k-mesh) on 16 vCPUs, summing to 20 min.", "r²SCAN relaxation in a fixed cell, 19 runs (3×3×3 k-mesh): from 14 s (48 atoms, 3 steps) to 9.9 min (48 atoms, 21 steps) on 16 vCPUs, summing to 29 min.", "Together these used 13 vCPU-hours.", "Its runs, timed or not, include those on the perfect crystal, but not any shared ones behind its elements' energies and its competing phases."]}}